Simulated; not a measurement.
{"fragment": "RuO3", "formula": "RuO3", "face": "RuAl(110)", "about": "Part of a network of reactions for the thermal atomic layer deposition of RuAl on itself. The slab was cut from the crystal at rev-vdW-DF2's lattice (a = 2.993 Å), and is 6.3 Å thick, with its lowest 50% of atoms held and Al and Ru outermost. In rev-vdW-DF2 its surface energy is 42% above that of the lowest face that was tried, (100), at chemical potentials midway between those of the film's equilibria with its two neighbouring solids. In rev-vdW-DF2's tests of this slab with Cl, CO and an adatom, a finer k-mesh than the energies' moved an energy of adsorption by up to 0.007 eV (0.4%), a wider cell (where the site was the same) by 0.01 eV (0.6%), and more held layers by 0.05 eV (2.7%), where the percentages are of those energies' mean size. The clean slab has no moment in rev-vdW-DF2, but r²SCAN+rVV10 has a magnetic state that is 1 meV an atom lower, which isn't used.", "method": "Plane-wave PAW DFT. rev-vdW-DF2 made the structures and vibrations, from starts that learned potentials proposed, and r²SCAN+rVV10, optB88-vdW and RPBE are single points on those structures. optB88-vdW is close kin to rev-vdW-DF2, so their agreement shows little, and RPBE has no dispersion, so it binds large fragments too weakly. A star marks what is adsorbed. Each fragment is alone in its cell on a clean face, where a film that grows is crowded and rough. Energies are electronic, with no zero-point energy unless they say so. The slab is Al32Ru32, with its lowest 32 atoms held, in a cell of 1.01 nm² by 22.5 Å, with a dipole correction. Its k-mesh is 2×2 shifted for structures and 3×3 for energies, which are extrapolated from a Gaussian smearing of 0.2 eV. Each energy had a search for lower electronic states. rev-vdW-DF2's also tested for a magnet, and the other methods have spin only where it found one. Free molecules and solids were relaxed in rev-vdW-DF2 too, in cells and meshes of their own, and each method has one cutoff for them and the slab. Atoms count as bonded within 1.22 times the sum of their covalent radii plus 0.1 Å, and hollows of different stacking aren't told apart. Wavenumbers are with the slab held still, so by the reduced mass the stretch of a bond to one of its atoms is too low, by up to about half where that atom is much the lighter.", "search": "The learned potential PET-MAD relaxed 112 starts, which were made by docking it at random sites. It then tried 64 changes to the lowest. Another learned potential relaxed 144 more starts. DFT relaxed 5 of the proposed structures.", "known_errors": ["Against 9 binding energies of H, O and small molecules on Ru, Rh and Ir, derived from measurements, the mean absolute error was 0.33 eV (29% of the mean size) in rev-vdW-DF2, 0.49 (43%) in r²SCAN+rVV10, 0.33 (29%) in optB88-vdW and 0.29 (25%) in RPBE. In rev-vdW-DF2, all of them were too strong. RPBE's error is mostly that of NH₃ and two alkanes, which it binds too weakly or not at all. In rev-vdW-DF2, 7 differences between them of over 0.2 eV (0.61 on average) were 25% off, and 100% had the right sign. So rev-vdW-DF2 missed our pass mark (0.2 eV and 25%, with differences under 50% off and 85% right in sign). Trends between faces are barely tested. No measured case had a halogen, a precursor or a large ligand, or was on Mo or a compound.", "In all 26 whole reactions that were checked against tabulated enthalpies (of metal halides, carbonyls and RuO₄), all four methods put the way from the gaseous precursor to the film too far uphill, by a mean 1.6 to 1.9 eV a molecule (47% to 57% of the mean size). Their spread doesn't show this error, and how it's shared among the steps is unknown.", "A random 75 early fragments were searched again, about three times as hard and from another seed. In rev-vdW-DF2 that found a state over 0.1 eV lower (3% of a mean formation energy) in 6 of them, by at most 0.8 eV. The larger ones among them had had about 50 to 65 starts on PET-MAD, where later ones have 112."], "first_starts_that_became_something_else_on_PET-MAD": {"RuO2* + O*": 35}, "adsorption_energy_eV": {"reaction": "RuO3(g) → RuO3*", "rev-vdW-DF2": -5.36, "r²SCAN+rVV10": -5.89, "optB88-vdW": -5.44, "RPBE": -3.9, "range": "1.99 eV, 39% of their mean size (0.53 eV without RPBE)", "signs": "agree"}, "formation_energy_eV": {"reaction": "Ru(solid) + 3 H2O(g) → RuO3* + 3 H2(g)", "rev-vdW-DF2": 0.69, "r²SCAN+rVV10": 0.82, "optB88-vdW": 0.31, "RPBE": 1.62, "range": "1.31 eV, 152% of their mean size (0.51 eV without RPBE)", "signs": "agree"}, "desorption": {"about": "Whole, by detailed balance with an ideal gas, assuming that every collision sticks with no barrier, on 15 sites a nm². It may react sooner. The adsorbate's atoms vibrate harmonically on a rigid slab, with imaginary modes and those under 50 cm⁻¹ raised to that, which understates the entropy of what is loosely bound.", "°C": [200, 300, 400], "rev-vdW-DF2_zero_point_change_on_adsorbing_eV": 0.02, "free_energy_of_adsorption_at_10_Pa_eV": {"rev-vdW-DF2": [-3.97, -3.69, -3.41], "r²SCAN+rVV10": [-4.5, -4.22, -3.94], "optB88-vdW": [-4.05, -3.77, -3.49], "RPBE": [-2.51, -2.23, -1.95]}, "log10_rate_constant_per_s": {"rev-vdW-DF2": [-38.4, -28.6, -21.8], "r²SCAN+rVV10": [-44.1, -33.3, -25.8], "optB88-vdW": [-39.3, -29.4, -22.4], "RPBE": [-22.9, -15.8, -10.8], "range": [21.2, 17.5, 15.0], "range_without_RPBE": [5.7, 4.7, 4.0]}}, "in_rev-vdW-DF2": {"bonded": "Ru to 2 Al and 2 Ru; O to 2 Al and 1 Ru (×2)", "bonds_to_the_slab_Å": {"Ru1–Ru(s)": [2.51, 2.51], "Ru1–Al(s)": [2.9, 3.04], "O2–Al(s)": [1.9, 1.96], "O2–Ru(s)": [2.18], "O4–Al(s)": [1.9, 1.96], "O4–Ru(s)": [2.18]}, "own_bonds_Å": {"Ru1–O2": 2.14, "Ru1–O3": 1.67, "Ru1–O4": 2.14}, "bader_charge_e": -2.37, "bader_charges_e": {"Ru1": 0.99, "O2": -1.36, "O3": -0.63, "O4": -1.36}, "work_function_eV": {"clean": 4.91, "with_it": 5.25}, "d_band_centre_of_the_bonded_atoms_when_clean_eV": -0.83, "largest_move_of_a_slab_atom_Å": 0.25, "wavenumbers_cm-1": "81 96 155 183 213 280 305 347 396 400 466 935", "poses_and_their_eV_above_it_on_the_structures_mesh": [["Ru to 2 Al and 2 Ru; O to 2 Al and 1 Ru (×2)", 0.0], ["Ru to 1 Al and 2 Ru; O to 1 Ru; O to 1 Al and 2 Ru; O to 1 Al and 1 Ru", 0.25], ["Ru to 2 Al and 2 Ru; O to 1 Al and 2 Ru (×2)", 0.31], ["Ru to 2 Al and 2 Ru; O to 1 Ru; O to 1 Al and 2 Ru (×2)", 0.63]], "structure_Å": "Ru1 0.00 0.00 1.97; O2 -2.01 -0.19 1.26; O3 0.86 -0.61 3.27; O4 -0.49 1.96 1.26; Al(s) 1.90 -1.34 0.01; Al(s) -1.80 1.27 0.08; Ru(s) 1.03 1.09 -0.03; Ru(s) -0.69 -1.34 -0.03; Al(s) -3.31 -1.17 0.17; Al(s) 0.00 3.51 0.17"}, "doubts": ["Some of these results are doubtful; see the notes after them."], "notes_on_the_results": {"doubts": ["In DFT 1 of its 5 starts didn't stay whole, and the lowest of those became RuO2* + O*, so this minimum may be a high and short-lived one, whose energy is no guide to how strongly the face binds it."]}, "run_times": ["a search for a fragment's poses with the learned potential PET-MAD (68 atoms): 469 s on 16 vCPUs (Intel Xeon).", "relaxations with a learned potential, and not DFT (68 atoms): 19 s on one shared H100.", "rev-vdW-DF2 relaxation of a slab, 6 runs (64 to 68 atoms): 22 to 147 s each on 16 vCPUs (AMD EPYC, Intel Xeon).", "rev-vdW-DF2 single point on a slab, with a search for lower electronic states, 3 runs (64 to 68 atoms): 40 to 566 s each on 16 vCPUs (Intel Xeon).", "r²SCAN+rVV10 single point on a slab, with a search for lower electronic states, 2 runs (64 to 68 atoms): 60 to 156 s each on 16 vCPUs (AMD EPYC).", "optB88-vdW single point on a slab, with a search for lower electronic states, 2 runs (64 to 68 atoms): 26 to 61 s each on 16 vCPUs (AMD EPYC, Intel Xeon).", "RPBE single point on a slab, with a search for lower electronic states, 2 runs (64 to 68 atoms): 22 to 42 s each on 16 vCPUs (Intel Xeon).", "rev-vdW-DF2 force constants of an adsorbate by finite differences in the DFT code (68 atoms): 690 s on 16 vCPUs (Intel Xeon)."]}